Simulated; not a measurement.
{"formula": "Mg6SnO8", "space_group": "Fm-3m", "property": "lattice thermal conductivity", "of": {"temperature_K": 600}, "method": {"name": "the phonons' Boltzmann equation with three-phonon, four-phonon and isotope scattering, and wave-like tunnelling between branches, on forces from r²SCAN", "program": "The DFT code, phono3py 4.13 and FourPhonon 1.3, with our own scripts for the force constants", "known_error": "In our test of r²SCAN near 300 K on 7 crystals with such strongly damped phonons, it was typically a factor of 1.4 from the measured value, and mostly too low."}, "notes": ["The crystal is taken as perfectly ordered, and any mixing of its elements on one kind of site, as in a solid solution, would usually lower the conductivity, and greatly if their masses differ widely.", "The conductivity is a mean over directions, for the perfect lattice as it is at 0 K, whether or not that survives to this temperature.", "The force constants were fitted to the forces in 42 randomly displaced supercells, with Born charges found by perturbation theory with r²SCAN.", "The strongest bonds set the cubic forces' share, which says little of a loosely held atom.", "The carriers' medians are weighted by the heat that each mode carries, and that of the free path needn't be the product of the other two. These medians follow whichever modes still carry the heat, so more scattering can raise them.", "Branches are counted from the lowest at each wavevector.", "The phonons' mesh has 729 wavevectors, and a listed mode's share of the heat is that of all its equivalent wavevectors together. The modes nearest Γ also stand for the longer waves that the mesh misses, so their shares, and those of the lowest frequencies, depend on the mesh.", "Tunnelling between branches is in the conductivity, and is left out of the shares of the heat and of the medians.", "The grains' walls are taken to scatter every phonon.", "An element's sites are numbered in the order in which the structure lists them.", "Wavevectors q are in the reciprocal axes of the conventional cell.", "The values leave out spin–orbit coupling.", "The remaining notes are on the crystal's structure and ground state.", "The gap in r²SCAN is typically 20 to 30% too narrow, by our tests."], "caution": "Some of these results are doubtful; see the notes after them.", "values": {"conductivity_W_per_m_K": 5.4, "isotopically_pure_conductivity_W_per_m_K": 5.5, "conductivity_in_100_nm_grains_W_per_m_K": 4.3, "frequency_below_which_heat_is_carried_in_100_nm_grains_cm-1": {"50%": 117, "90%": 340}, "percent_of_heat_by_the_lowest_three_branches_in_100_nm_grains": 75, "lattice_thermal_diffusivity_mm2_per_s": 1.5, "isochoric_heat_capacity_MJ_per_m3_K": 3.7, "heat_carriers": {"median_free_path_nm": 23, "median_speed_km_per_s": 4.6, "median_lifetime_ps": 3.5, "percent_of_heat_capacity_that_carries_half_the_heat": 0.62}, "frequency_below_which_heat_is_carried_cm-1": {"50%": 99, "90%": 285}, "percent_of_heat_by_frequency_cm-1": {"0 to 50": 15, "50 to 100": 32, "100 to 150": 29, "150 to 200": 6, "200 to 250": 4, "250 to 300": 5, "300 to 350": 2, "350 to 400": 2, "over 400": 5}, "percent_of_heat_by_branch": {"1": 19, "2": 36, "3": 27, "4": 0, "5": 0, "6": 0, "7 to 45": 18}, "modes_that_carry_the_most_heat": [{"branch": 3, "at": "q = (1/9, 1/9, 1/9)", "equivalent_wavevectors": 8, "frequency_cm-1": 63, "speed_km_per_s": 8.2, "lifetime_ps": 13, "percent_of_heat": 10.1}, {"branch": 1, "at": "q = (2/9, 0, 0)", "equivalent_wavevectors": 6, "frequency_cm-1": 46, "speed_km_per_s": 5.2, "lifetime_ps": 27, "percent_of_heat": 5.7}, {"branch": 2, "at": "q = (2/9, 0, 0)", "equivalent_wavevectors": 6, "frequency_cm-1": 46, "speed_km_per_s": 5.2, "lifetime_ps": 27, "percent_of_heat": 5.7}, {"branch": 2, "at": "q = (2/9, 2/9, 0)", "equivalent_wavevectors": 12, "frequency_cm-1": 66, "speed_km_per_s": 5.2, "lifetime_ps": 14, "percent_of_heat": 5.1}, {"branch": 3, "at": "q = (1/3, 1/9, 1/9)", "equivalent_wavevectors": 24, "frequency_cm-1": 111, "speed_km_per_s": 7.0, "lifetime_ps": 3.3, "percent_of_heat": 3.9}, {"branch": 2, "at": "q = (4/9, 2/9, 0)", "equivalent_wavevectors": 24, "frequency_cm-1": 100, "speed_km_per_s": 4.7, "lifetime_ps": 7.8, "percent_of_heat": 3.7}, {"branch": 3, "at": "q = (2/9, 2/9, 0)", "equivalent_wavevectors": 12, "frequency_cm-1": 97, "speed_km_per_s": 7.2, "lifetime_ps": 4.4, "percent_of_heat": 3.0}, {"branch": 2, "at": "q = (1/3, 1/9, 1/9)", "equivalent_wavevectors": 24, "frequency_cm-1": 72, "speed_km_per_s": 4.6, "lifetime_ps": 5.1, "percent_of_heat": 2.6}], "heat_capacity_weighted_anharmonic_linewidth_percent_of_frequency": 4.0, "cubic_forces_at_classical_thermal_displacements_percent_of_harmonic": 20, "four_phonon_percent_of_heat_carrying_phonons_scattering": 9, "tunnelling_percent_of_conductivity": 15}, "structure": {"cell": {"a": 8.537}, "sites": [["Mg", "24d", 0, 0.25, 0.25], ["Sn", "4a", 0, 0, 0], ["O", "8c", 0.25, 0.25, 0.25], ["O", "24e", 0.2391, 0, 0]], "relaxed_in": "r²SCAN", "starting_structure": "a guess, made by putting other elements into a known structure and scaling its cell"}, "ground_state": {"method": "r²SCAN", "program": "dft", "energy_above_hull_meV_per_atom": 64, "magnetic_order": "none"}, "notes_on_the_results": {"notes": ["The conductivity would be 10% higher without four-phonon scattering, and unchanged in the relaxation-time approximation.", "Our own correction for the longest sound waves, which phono3py's mesh samples poorly, gives 12% of the conductivity.", "Tunnelling isn't calculated again for the mean values without four-phonon scattering, with one isotope of each element and in grains, but is held at 0.81 W/(m K).", "By the fitted force constants, the lowest optical mode at Γ is 179 cm⁻¹, with 97% of its kinetic energy on Mg; and the lowest mode of the waves that double the cell, at L, is 114 cm⁻¹, moving the atoms mostly across the wavevector, with 49% of its kinetic energy on Sn, 27% on Mg and 24% on O (20% on O2).", "At 600 K its phonons are strongly damped. Heat then also shifts their frequencies, which is left out, and can change the value by a third or more.", "A separate calculation of its harmonic spectrum, by frozen waves, found no imaginary mode at its own wavevectors."]}, "run_times": {"this_property": ["Drawing of randomly displaced supercells: 1 s on 4 vCPUs (Intel Xeon).", "r²SCAN single point, 28 runs: from 12 s (45 atoms, 4 k-points) to 26 s (75 atoms, 4 k-points) on 4 vCPUs (AMD EPYC), summing to 9.1 min.", "r²SCAN single point, 18 runs: from 9 s (60 atoms, 2×2×2 k-mesh) to 20 s (75 atoms, 12 k-points) on 16 vCPUs (AMD EPYC), summing to 3.6 min.", "r²SCAN DFPT permittivity and Born charges with their ground state (15 atoms, 4×4×4 k-mesh, further k-points of its own for the field's response): 15 s on 4 vCPUs (AMD EPYC).", "phono3py and FourPhonon, phonon Boltzmann transport with three-phonon scattering and randomly sampled four-phonon processes, after a fit of force constants to given forces (15 atoms, 729 three-phonon q-points): 1.9 min on 16 vCPUs (AMD EPYC).", "Together these used 2.1 vCPU-hours."]}}